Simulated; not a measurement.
{"formula": "BaV(PO4)2", "space_group": "C2/m", "property": "relaxed structure and formation energy", "method": {"name": "r²SCAN+U (U = 1 eV on V)", "program": "dft", "known_error": "On oxides and halides with a U in our tests, it missed measured formation enthalpies by 0.03 eV per atom and volumes by 1% on average. Its competing phases and elements may have used any of our builds. Put on one zero, their energies agreed within 0.13 meV per atom in nine of ten, but about one magnetic run in fifty ended in another state."}, "notes": ["A learned potential took the relaxation's first steps, and DFT finished it. No distortion of lower symmetry was looked for, except any that an order of spins or orbitals brings, so the crystal may be unstable against one.", "The hull is built from a list of measured and predicted phases of these elements, in the same method. Most of those were relaxed by a learned potential and then loosely by DFT, which in a few left the potential's cell as it was.", "The energies of the metals with a U, and of O₂, F₂ and Cl₂, each have a shift that is fitted to measured formation enthalpies.", "A label such as O1 counts that element's sites, in the structure's order.", "The formation energy is relative to bcc Ba, V's fitted energy, black P (measured enthalpies usually start from red P or else from white P, which lies higher) and O₂'s fitted energy.", "Our list of phases has no other structure of this formula, so none was compared.", "Its gap is called direct or indirect in the zone of the magnetic cell, which is twice as large as the crystal's primitive cell and folds its bands.", "In our tests on six oxides and oxyhalides of Ti or V with one d electron, the gap in r²SCAN with a U was 0.1 to 0.7 eV too narrow in three, but about 0.8 too wide in the three whose measured gaps are only 0.1 to 0.2 eV.", "r²SCAN+U can choose the wrong magnetic order, or give one to a crystal that really has none.", "A U can give moments to a compound with one d electron that really has none, as it does the metal SrVO₃, and VO₂, whose ions really pair."], "caution": "Some of these results are doubtful; see the notes after them.", "structure": {"cell": {"a": 8.104, "b": 5.202, "c": 7.749, "beta": 95.49}, "sites": [["Ba", "2a", 0, 0, 0], ["V", "2c", 0, 0, 0.5], ["P", "4i", 0.3699, 0, 0.7046], ["O", "4i", 0.2246, 0, 0.5596], ["O", "4i", 0.3151, 0, 0.8858], ["O", "8j", 0.0254, 0.257, 0.3192]], "relaxed_in": "r²SCAN+U (U = 1 eV on V)", "before_relaxation": {"source": "a calculated one, made by putting other elements into a structure from the Materials Project or the Crystallography Open Database and relaxing it with the learned potential PET-OMat", "space_group": "C2/m", "cell": {"a": 8.324, "b": 5.252, "c": 7.863, "beta": 94.69}, "sites": [["Ba", "2a", 0, 0, 0], ["V", "2c", 0, 0, 0.5], ["P", "4i", 0.3646, 0, 0.708], ["O", "4i", 0.219, 0, 0.5695], ["O", "4i", 0.3138, 0, 0.89], ["O", "8j", 0.0336, 0.2571, 0.3189]]}}, "values": {"formation_energy_eV_per_atom": -2.812, "energy_above_hull_meV_per_atom": 0, "band_gap_eV": 1.43, "gap_is_direct": false, "least_direct_gap_eV": 1.49, "density_g_per_cm3": 3.86, "volume_Å3_per_atom": 13.55, "magnetic_order": "antiferromagnetic", "kind_of_order_is_decided_in_this_method": true, "net_moment_μB_per_formula_unit": 0.0, "dimensions_of_bonding": 3, "is_polar": false, "nearest_neighbours_Å": {"P–O": 1.51, "V–O": 1.83, "Ba–O": 2.78}, "neighbours": {"Ba": "10 O (2 at 2.78, 4 at 2.80 and 4 at 3.09 Å)", "V": "6 O (2 at 1.83 and 4 at 1.96 Å) [VO₆ octahedron, angles 86 to 94°]", "P": "4 O (1 at 1.51, 2 at 1.54 and 1 at 1.55 Å)", "O1": "1 P at 1.55 Å and 1 V at 1.83 Å (P–O–V 148°)", "O2": "1 P at 1.51 Å and 3 Ba (1 at 2.78 and 2 at 3.09 Å)", "O3": "1 P at 1.54 Å, 1 V at 1.96 Å (P–O–V 138°) and 1 Ba at 2.80 Å"}, "shortest_distances_of_other_pairs_Å": {"Ba–V": 3.87}, "lowest_mixture_of_other_formulas": [{"formula": "Ba3(VO)2(PO4)4", "space_group": "P-1", "share_of_atoms": 0.562, "formation_energy_eV_per_atom": -2.833, "structure_is_by_analogy": true}, {"formula": "BaV2(P2O7)2", "space_group": "P-1", "share_of_atoms": 0.438, "formation_energy_eV_per_atom": -2.711, "structure_is_from": "the Materials Project"}], "energy_above_that_mixture_meV_per_atom": -33}, "notes_on_the_results": {"notes": ["Through its 10 O, Ba shares edges with 6 Ba, 2 V and 4 P, and corners with 2 P. Through its 6 O, V shares edges with 2 Ba, and corners with 6 P. Through its 4 O, P shares edges with 2 Ba, and corners with 1 Ba and 3 V.", "The relaxed crystal is itself among the listed phases, one from OQMD.", "Occupations of the d shells' natural orbitals, out of 1 for each spin, with U = 1 eV on V: V, majority 0.99, 0.33, 0.29, 0.23, 0.21 and minority 0.29, 0.26, 0.18, 0.17, 0.10.", "The electrons with a U may settle in several states, and this is the lowest that a search found in this cell."]}, "run_times": {"relaxation_and_ground_state": ["r²SCAN+U single point, 11 runs: from 8 s (12 atoms, 64 k-points, light settings) to 20 s (24 atoms, 32 k-points, spin-polarised, light settings) on 4 vCPUs (AMD EPYC), summing to 2.5 min.", "r²SCAN+U single point, 5 runs (spin-polarised): from 6 s (24 atoms, 36 k-points, light settings) to 22 s (24 atoms, 128 k-points) on 16 vCPUs (AMD EPYC), summing to 67 s.", "r²SCAN+U search for the lowest filling of the orbitals, 2 runs (spin-polarised, light settings): 11 s (24 atoms, 12 k-points) and 14 s (12 atoms, 18 k-points) on 4 vCPUs (AMD EPYC).", "r²SCAN+U relaxation (12 atoms, 64 k-points, spin-polarised, 8 steps): 15 s on 16 vCPUs (AMD EPYC).", "r²SCAN+U single point with band energies, 2 runs (24 atoms, 128 k-points, spin-polarised): 32 s (bands at 75 k-points) and 52 s (bands at 146 k-points) on 16 vCPUs (AMD EPYC).", "Together these used 56 vCPU-minutes."]}}